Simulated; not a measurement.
{"formula": "La7CoBr12", "space_group": "R-3", "property": "orbital make-up of the electronic states", "method": {"name": "r²SCAN+rVV10, with Löwdin's projections of the states", "program": "our DFT code", "known_error": "In our tests on 61 crystals, our DFT code and VASP agreed within 0.05 eV on a centre and 1 point on a share nine times in ten, but another choice of orbitals often changes a share by 10 to 60% of itself, and typically moves a centre by 0.1 eV, or by 0.3 for an early metal's d and 0.7 for a metal's p."}, "notes": ["Our DFT code projects the states on free atoms' orbitals, made orthogonal by Löwdin's method, and our own script averages over energy, so counts and shares are approximate.", "A shell's centre is the mean energy of the middle 80% of its filled states, over all its element's atoms, and its marks are the means around their 10% and 90% points. Its count includes its share of the bonds, so a formally empty shell has one too.", "Energies are from the valence-band top, and states are counted down to −12 eV, or −17 for La 5d and Br 4p. A shell may have gaps between its marks, so its centre is a mean and needn't be a level. Weight in a distant band can pull a mark far out, and the centre too.", "The shares of the highest filled and the lowest empty state are means over any states that are degenerate with them. Those within 0.3 eV can differ, since a flatter band nearby can outweigh that state.", "The rest of the states lies in shells that aren't named, such as most elements' outer s, or in no orbital, as between the atoms. Most metals' empty p shells aren't projected on, so their neighbours' counts and shares take in part of that weight.", "The d shell of La is wide enough to take in part of the neighbours' states, so its weight in the filled states can be too high.", "The f shell of La is empty in the free atom, so its count is mixed in from other states, and its weight in the filled states depends much on the projection.", "r²SCAN puts the empty f levels of La too low, so their share of the lowest empty states can be too high.", "These states are calculated without spin–orbit coupling, which would split Br 4p.", "The remaining notes are on the crystal's structure and ground state.", "Without a U, the gap in r²SCAN+rVV10 of a compound with moments on an open d shell can be several times too narrow.", "r²SCAN+rVV10 can choose the wrong magnetic order, or give one to a crystal that really has none."], "caution": "The crystal's structure or ground state is in some doubt; see the notes after the results.", "values": {"filled_shells": {"La 5d": {"electrons_per_atom": 1.9, "centre_eV": -3.16, "lower_mark_eV": -7.2, "upper_mark_eV": -0.4}, "La 4f": {"electrons_per_atom": 0.2, "centre_eV": -2.74, "lower_mark_eV": -5.2, "upper_mark_eV": -0.4}, "Co 3d": {"electrons_per_atom": 7.7, "centre_eV": -2.14, "lower_mark_eV": -2.7, "upper_mark_eV": -1.6}, "Br 4p": {"electrons_per_atom": 5.3, "centre_eV": -4.98, "lower_mark_eV": -5.8, "upper_mark_eV": -4.2}}, "shares_within_0.3_eV_of_the_valence_band_top_percent": {"La 5d": 73, "La 4f": 7, "Br 4p": 5, "Co 3d": 1, "the rest": 13}, "shares_within_0.3_eV_of_the_conduction_band_bottom_percent": {"La 5d": 75, "La 4f": 10, "Br 4p": 6, "Co 3d": 3, "the rest": 7}, "shares_of_the_highest_filled_state_percent": {"La 5d": 69, "La 4f": 9, "Br 4p": 6, "the rest": 15}, "shares_of_the_lowest_empty_state_percent": {"La 5d": 78, "La 4f": 5, "Co 3d": 5, "Br 4p": 4, "the rest": 8}}, "structure": {"cell": {"a": 15.274, "c": 10.161}, "sites": [["La", "3a", 0, 0, 0], ["La", "18f", 0.0421, 0.1629, 0.3375], ["Co", "3b", 0, 0, 0.5], ["Br", "18f", 0.0259, 0.5883, 0.1615], ["Br", "18f", 0.05, 0.1912, 0.849]], "relaxed_in": "r²SCAN+rVV10", "starting_structure": "a calculated one from the Alexandria database"}, "ground_state": {"method": "r²SCAN+rVV10", "program": "our DFT code", "energy_above_hull_meV_per_atom": 28, "magnetic_order": "antiferromagnetic", "kind_of_order_is_decided_in_this_method": false}, "notes_on_the_results": {"notes": ["The remaining notes are on the crystal's structure and ground state.", "A distortion to a lower symmetry strains the crystal by up to 1.2% and shifts atoms by up to 0.08 Å, which is averaged out in the structure that is given."]}, "run_times": {"this_property": ["Our DFT code, r²SCAN+rVV10 single point with density of states, 2 runs (40 atoms, 48 k-points, 168-point k-mesh for the density of states, spin-polarised): 35 to 46 min each on 16 vCPUs."]}}